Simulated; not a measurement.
{"material": "amorphous Hf₂Si₂O₅N₂", "defect": "Ge in place of Si", "method": "These results are calculated by density functional theory, in the hybrid HSE06 unless a key names another functional. The film is modelled by 6 periodic cells, with no surface, which were chosen from 12 for a low energy, a wide gap and few dangling bonds. First the learned potential PET-MAD-S 1.6 quenched them from the melt at about 70 K/ps, with springs to keep hot anions from pairing. r²SCAN then aged each by keeping whichever of over 100 local disturbances lowered it, and r²SCAN+rVV10 relaxed it to zero stress. Plain r²SCAN then relaxed its atoms once more. Each site is a random Si atom of a cell. The film only relaxes about the defect, and isn't melted or annealed with it, so an impurity that was there during growth may be bonded otherwise. Our plane-wave PAW DFT code relaxed each charge at fixed volume and spin, first in r²SCAN (500 eV) from distorted starts and from the neighbouring charges' structures, and then in HSE06 (450 eV) from the best of those, at Γ. Spin–orbit coupling and zero-point motion are left out. Charged cells have Kumagai and Oba's correction, and vertical levels that of Gake et al., both in our own code, with the film's dielectric constants from perturbation theory in r²SCAN, at Γ in one to three of its cells.", "known_error": "In our tests, mostly on vacancies, H and main-group guests in oxides and nitrides, a site's thermodynamic level in HSE06 moved by 0.05 eV in VASP at the same structures (root mean square), by 0.2 in a cell four times as large, and by 0.2 with 60% more starts, which moved a mean of six sites by 0.1. Most hardly moved, and a few by 1 eV or more. Those starts moved HSE06's vertical levels by 0.4 eV, and formation energies in both HSE06 and r²SCAN by 0.2, apart from two sites in Si₃N₄. Where we compared them, HSE06's gaps of such cells lay from about 1.5 eV under measured ones (SiO₂ and AlN) to about 1 over (Nb₂O₅), so whether a level near an edge is in a real film's gap isn't settled.", "check_against_measurements": "We found no measured level of an identified defect in an amorphous nitride. In HSE06, eleven vertical levels in amorphous oxides were 0.9 eV from measured absorption, photoemission and detrapping energies (root mean square), which misses our bar of 0.6, though an absorption also has the attraction that these leave out. The error in a change was 1.2 eV, against 2.1 for predicting none. HSE06's thermodynamic levels in two silicate glasses failed against redox potentials in melts: under 80% of pairs were in order, and changes were worse than predicting none. A melt compensates each charge and these cells don't, and the errors follow the defect's charge, by about 1 eV for each unit.", "warnings": [], "definitions": "A level is the Fermi level at which two relaxed charges are equal in energy, whatever barrier lies between them. A vertical level keeps the atoms of its first charge, and has no attraction between electron and hole. Each method's edges are its own highest filled and lowest empty levels of the same cell with nothing added. They can be tail states, and they and the film's own traps can lie on the miscoordinated atoms that a fast quench leaves. U is the level at which a charge gains an electron less that at which it loses one. It is given only at sites where every carrier is on or beside the defect, and the spin on the Ge changes in both steps with no bond between anions made or broken, so its mean needn't be the difference of the mean levels. A carrier counts as spread if under about half of it lies in a sphere of 15 atoms' volume. So small a cell can't hold a shallow, hydrogen-like state. A state with no unpaired electron is spin-restricted. Each method has its own state of each charge, which is the lowest that it found, except that one with a spread carrier has to be 0.7 eV lower to count, and one with a carrier trapped elsewhere 0.5 eV. Charges that weren't tried can be lower, as the film itself can trap further carriers. A bond is any contact within 0.45 Å of the covalent radii's sum that no third atom bridges at over 80°. Formation energies have the Fermi level at the method's own valence edge, and exchange atoms with Ge and Si. They leave out what the glass itself gained, where undoing the defect shows a gain. If the Ge held all the change, its formal valence would be the charge plus 4.", "charges_tried": ["+1", "0", "−1", "−2"], "sites": 6, "levels": [{"charges": "+1/0", "above_valence_edge_in_hse06_ev": {"mean": 0.58, "standard_deviation": 0.21, "sites": 6}, "below_conduction_edge_in_hse06_ev": {"mean": 3.8, "standard_deviation": 0.24, "sites": 6}, "above_valence_edge_by_site_in_hse06_ev": [0.74, 0.56, 0.53, 0.86, 0.54, 0.26], "above_valence_edge_where_all_carriers_are_on_or_beside_the_defect_in_hse06_ev": {"mean": 0.55, "standard_deviation": 0.3, "sites": 3}, "above_valence_edge_in_r2scan_ev": {"mean": 0.04, "standard_deviation": 0.19, "sites": 6}, "notes_on_hse06": ["At 3 of the 6 sites a carrier lies mainly on the film's atoms beyond the defect's first neighbours at charge +1, in a trap that the film has anyway or that the defect made.", "At 3 of the 6 sites the spin changes on the atoms beside the Ge, and hardly on the Ge itself."]}, {"charges": "0/−1", "above_valence_edge_in_hse06_ev": {"mean": 3.77, "standard_deviation": 0.32, "sites": 6}, "below_conduction_edge_in_hse06_ev": {"mean": 0.62, "standard_deviation": 0.4, "sites": 6}, "above_valence_edge_by_site_in_hse06_ev": [3.88, 3.49, 4.29, 3.82, 3.37, 3.75], "above_valence_edge_where_all_carriers_are_on_or_beside_the_defect_in_hse06_ev": {"mean": 3.82, "standard_deviation": 0.33, "sites": 5}, "above_valence_edge_in_r2scan_ev": {"mean": 3.0, "standard_deviation": 0.49, "sites": 6}, "notes_on_hse06": ["At 1 of the 6 sites a carrier lies mainly on the film's atoms beyond the defect's first neighbours at charge −1, in a trap that the film has anyway or that the defect made."]}, {"charges": "−1/−2", "above_valence_edge_in_hse06_ev": {"mean": 2.6, "standard_deviation": 0.79, "sites": 6}, "below_conduction_edge_in_hse06_ev": {"mean": 1.79, "standard_deviation": 0.92, "sites": 6}, "above_valence_edge_by_site_in_hse06_ev": [2.97, 3.08, 2.49, 2.78, 1.07, 3.2], "above_valence_edge_where_all_carriers_are_on_or_beside_the_defect_in_hse06_ev": {"mean": 2.5, "standard_deviation": 0.84, "sites": 5}, "above_valence_edge_in_r2scan_ev": {"mean": 1.95, "standard_deviation": 0.61, "sites": 6}, "notes_on_hse06": ["At 1 of the 6 sites a carrier lies mainly on the film's atoms beyond the defect's first neighbours at charge −1, in a trap that the film has anyway or that the defect made."]}, {"charges": "0/−2", "above_valence_edge_in_hse06_ev": {"mean": 3.18, "standard_deviation": 0.48, "sites": 6}, "below_conduction_edge_in_hse06_ev": {"mean": 1.2, "standard_deviation": 0.6, "sites": 6}, "above_valence_edge_by_site_in_hse06_ev": [3.42, 3.28, 3.39, 3.3, 2.22, 3.48], "above_valence_edge_in_r2scan_ev": {"mean": 2.47, "standard_deviation": 0.51, "sites": 6}}], "vertical_levels": [{"from_charge": "+1", "to_charge": "0", "above_valence_edge_in_hse06_ev": {"mean": 1.8, "standard_deviation": 0.4, "sites": 3}, "below_conduction_edge_in_hse06_ev": {"mean": 2.49, "standard_deviation": 0.39, "sites": 3}, "above_valence_edge_by_site_in_hse06_ev": [null, null, 1.61, 2.27, null, 1.53], "notes_on_hse06": ["At 3 of the 6 sites there is no value, as a carrier lay away from the defect, the orbital nearest the gap wasn't the defect's, the changed state wasn't found on it, or a calculation failed. The mean leaves such sites out."]}, {"from_charge": "0", "to_charge": "+1", "above_valence_edge_in_hse06_ev": {"mean": -0.38, "sites": 1}, "below_conduction_edge_in_hse06_ev": {"mean": 4.69, "sites": 1}, "above_valence_edge_by_site_in_hse06_ev": [null, null, null, -0.38, null, null], "notes_on_hse06": ["At 5 of the 6 sites there is no value, as a carrier lay away from the defect, the orbital nearest the gap wasn't the defect's, the changed state wasn't found on it, or a calculation failed. The mean leaves such sites out.", "At 1 of the 6 sites it lies within the valence band."]}, {"from_charge": "−1", "to_charge": "0", "above_valence_edge_in_hse06_ev": {"mean": 1.6, "standard_deviation": 1.15, "sites": 5}, "below_conduction_edge_in_hse06_ev": {"mean": 2.83, "standard_deviation": 1.28, "sites": 5}, "above_valence_edge_by_site_in_hse06_ev": [1.63, null, 3.02, 1.53, -0.16, 1.97], "notes_on_hse06": ["At 1 of the 6 sites there is no value, as a carrier lay away from the defect, the orbital nearest the gap wasn't the defect's, the changed state wasn't found on it, or a calculation failed. The mean leaves such sites out.", "At 1 of the 6 sites it lies within the valence band."]}, {"from_charge": "−1", "to_charge": "−2", "above_valence_edge_in_hse06_ev": {"mean": 4.17, "standard_deviation": 0.46, "sites": 4}, "below_conduction_edge_in_hse06_ev": {"mean": 0.29, "standard_deviation": 0.59, "sites": 4}, "above_valence_edge_by_site_in_hse06_ev": [4.35, null, null, 4.18, 3.53, 4.6], "notes_on_hse06": ["At 2 of the 6 sites there is no value, as a carrier lay away from the defect, the orbital nearest the gap wasn't the defect's, the changed state wasn't found on it, or a calculation failed. The mean leaves such sites out.", "At 1 of the 6 sites it lies within the conduction band."]}, {"from_charge": "−2", "to_charge": "−1", "above_valence_edge_in_hse06_ev": {"mean": 1.39, "standard_deviation": 0.42, "sites": 4}, "below_conduction_edge_in_hse06_ev": {"mean": 2.95, "standard_deviation": 0.4, "sites": 4}, "above_valence_edge_by_site_in_hse06_ev": [1.58, 1.03, null, 1.06, null, 1.9], "notes_on_hse06": ["At 2 of the 6 sites there is no value, as a carrier lay away from the defect, the orbital nearest the gap wasn't the defect's, the changed state wasn't found on it, or a calculation failed. The mean leaves such sites out."]}], "u_by_charge_in_hse06_ev": {"−1": {"mean": -1.32, "standard_deviation": 0.72, "sites": 5}}, "states_in_hse06": [{"charge": "+1", "sites_by_where_its_carriers_lie": {"some trapped elsewhere in the film": 3, "on or beside the defect": 3}, "sites_where_it_is_the_lowest_of_the_charges_tried_somewhere_in_the_gap": 6, "sites_by_unpaired_electrons": {"1": 6}, "sites_by_element_with_most_spin": {"N": 6}, "the_guests_spin_and_bonds_are_of": "the 3 of these sites with no carrier elsewhere", "spin_on_the_added_Ge_where_the_state_has_unpaired_electrons": {"mean": 0.0, "standard_deviation": 0.0, "sites": 3}, "bonds_of_the_added_Ge": {"N": {"mean_number": 3.0, "mean_length_angstrom": 1.83}, "O": {"mean_number": 1.0, "mean_length_angstrom": 1.78}}, "formation_energy_in_r2scan_ev": {"mean": 3.1, "standard_deviation": 0.44, "sites": 6}}, {"charge": "0", "sites_where_it_is_the_lowest_of_the_charges_tried_somewhere_in_the_gap": 6, "sites_by_unpaired_electrons": {"0": 6}, "bonds_of_the_added_Ge": {"N": {"mean_number": 2.3, "mean_length_angstrom": 1.82}, "O": {"mean_number": 1.7, "mean_length_angstrom": 1.77}}, "formation_energy_in_r2scan_ev": {"mean": 3.15, "standard_deviation": 0.39, "sites": 6}}, {"charge": "−1", "sites_by_where_its_carriers_lie": {"on or beside the defect": 5, "some trapped elsewhere in the film": 1}, "sites_where_it_is_the_lowest_of_the_charges_tried_somewhere_in_the_gap": 0, "sites_by_unpaired_electrons": {"1": 6}, "sites_by_element_with_most_spin": {"Ge": 5, "Hf": 1}, "the_guests_spin_and_bonds_are_of": "the 5 of these sites with no carrier elsewhere", "spin_on_the_added_Ge_where_the_state_has_unpaired_electrons": {"mean": 0.4, "standard_deviation": 0.14, "sites": 5}, "bonds_of_the_added_Ge": {"N": {"mean_number": 2.2, "mean_length_angstrom": 1.9}, "O": {"mean_number": 1.2, "mean_length_angstrom": 1.81}, "Hf": {"mean_number": 0.2, "mean_length_angstrom": 2.81}}, "formation_energy_in_r2scan_ev": {"mean": 6.14, "standard_deviation": 0.19, "sites": 6}}, {"charge": "−2", "sites_by_where_its_carriers_lie": {"on or beside the defect": 6}, "sites_where_it_is_the_lowest_of_the_charges_tried_somewhere_in_the_gap": 6, "sites_by_unpaired_electrons": {"0": 6}, "bonds_of_the_added_Ge": {"N": {"mean_number": 1.7, "mean_length_angstrom": 1.91}, "O": {"mean_number": 1.3, "mean_length_angstrom": 1.96}, "Hf": {"mean_number": 0.7, "mean_length_angstrom": 2.99}, "Si": {"mean_number": 0.2, "mean_length_angstrom": 2.54}}, "formation_energy_in_r2scan_ev": {"mean": 8.09, "standard_deviation": 0.64, "sites": 6}}], "film": {"cells": 6, "atoms_in_a_cell": {"Hf": 20, "N": 20, "O": 50, "Si": 20}, "atoms_of_all_its_cells_by_number_of_bonds_in_r2scan": {"Hf": {"4": 2, "5": 24, "6": 61, "7": 29, "8": 3, "9": 1}, "N": {"3": 69, "4": 50, "5": 1}, "O": {"2": 114, "3": 172, "4": 14}, "Si": {"4": 116, "5": 4}}, "density_in_r2scan_rvv10_g_per_cm3": 6.23, "static_dielectric_constant_in_r2scan": 11.96, "electronic_dielectric_constant_in_r2scan": 3.82, "gap_in_hse06_ev": 4.39, "gap_in_r2scan_ev": 3.43, "cells_found_to_trap_one_hole_stably_with_nothing_added_in_hse06": "6 of 6", "level_of_that_hole_above_valence_edge_in_hse06_ev": {"mean": 0.72, "standard_deviation": 0.17, "sites": 6}, "cells_found_to_trap_one_electron_stably_with_nothing_added_in_hse06": "6 of 6", "level_of_that_electron_above_valence_edge_in_hse06_ev": {"mean": 3.81, "standard_deviation": 0.25, "sites": 6}}, "run_times": ["a batch of r²SCAN relaxations in our DFT code, 106 runs (110 atoms): 11 to 1,211 s each on 16 vCPUs (AMD EPYC, Intel Xeon).", "a batch of HSE06 relaxations in our DFT code, 40 runs (110 atoms): 49 to 1,005 s each on 16 vCPUs (AMD EPYC).", "a batch of HSE06 single points in our DFT code, 6 runs (110 atoms): 84 to 635 s each on 16 vCPUs (AMD EPYC, Intel Xeon)."]}